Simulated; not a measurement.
{"formula": "Ca2MgAg3", "space_group": "P-3m1", "property": "Bader charges", "method": {"name": "r²SCAN, with Bader's analysis of the density", "program": "our DFT code", "known_error": "In our tests on over 100 crystals, our DFT code's and VASP's mean charges of an element differed by 0.01 e in the median, and by about 0.3 e at most, in perchlorates, where our DFT code's match a calculation with all the electrons."}, "notes": ["A Bader charge is not an oxidation state: in a salt it's usually smaller, and in an alloy it also counts how the atoms share the space.", "Our own script averages the atoms' charges, and gives any maximum of the density on a bond between two like atoms of a non-metal or metalloid to those atoms.", "Electrons between the atoms, as in an electride, count as an atom's unless the density has a maximum there."], "caution": "The crystal's structure or ground state is in some doubt; see the notes after the results.", "values": {"mean_charges_e": {"Ca": 1.35, "Mg": 1.37, "Ag": -1.36}, "mean_basin_volumes_Å3": {"Ca": 14.2, "Mg": 8.8, "Ag": 33.2}}, "structure": {"cell": {"a": 5.071, "c": 12.297}, "sites": [["Ca", "1a", 0, 0, 0], ["Ca", "1b", 0, 0, 0.5], ["Ca", "2d", "1/3", "2/3", 0.1789], ["Mg", "2d", "1/3", "2/3", 0.6641], ["Ag", "2c", 0, 0, 0.2563], ["Ag", "2d", "1/3", "2/3", 0.4268], ["Ag", "2d", "1/3", "2/3", 0.9047]], "relaxed_in": "r²SCAN", "starting_structure": "a calculated one from the Alexandria database"}, "ground_state": {"method": "r²SCAN", "program": "our DFT code", "energy_above_hull_meV_per_atom": 40, "magnetic_order": "none"}, "notes_on_the_results": {"notes": ["The remaining notes are on the crystal's structure and ground state.", "Another structure of this formula, one from the Materials Project in space group P6_3/mmc, lies 14 meV per atom below the crystal."]}, "run_times": {"this_property": ["Our DFT code, r²SCAN single point with Bader charges (12 atoms, 400 k-points): 53 s on 4 vCPUs (Intel Xeon)."]}}